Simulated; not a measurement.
{"formula": "Mg3HfZr2N6", "space_group": "C2/m", "property": "shifts of the vibrations at Γ with pressure", "method": {"name": "harmonic modes at Γ, from force constants by perturbation theory in r²SCAN, in cells with 2% less and more volume, with the shape and atoms relaxed", "program": "The DFT code, with our own scripts for the modes and their slopes", "known_error": "In our tests on 14 insulators without moments, half of 62 measured slopes, all under 10 cm⁻¹ per GPa, were met within 0.4, and nine in ten within 1.1."}, "notes": ["A Grüneisen parameter is −d ln ν/d ln V, and a slope is that times the frequency over the bulk modulus, both at zero pressure and 0 K.", "In our tests, two codes' Grüneisen parameters differed by up to 0.15 for lines above 170 cm⁻¹, and mostly by up to 0.4 for those from 90 to 150, and none under 90 was compared. For a line near 90 cm⁻¹ that pressure softens fast, they were −5.9 and −4.4.", "Polar modes are taken at their transverse frequencies.", "The cell's angles change too, so the axes' changes needn't add up to the volume's.", "The values leave out spin–orbit coupling.", "The remaining notes are on the crystal's structure and ground state.", "The gap in r²SCAN is typically 20 to 30% too narrow, by our tests."], "values": {"highest_mode_slope_cm-1_per_GPa": 3.2, "highest_mode_gruneisen_parameter": 0.93, "least_gruneisen_parameter_of_modes_from_50_cm-1": 0.82, "modes": [{"frequency_cm-1": 117, "symmetry": "Au", "allowed_in": "infrared", "gruneisen_parameter": 2.9, "slope_cm-1_per_GPa": 1.8, "kinetic_energy_and_motion": "Hf 62%, Zr 27%"}, {"frequency_cm-1": 130, "symmetry": "Bu", "allowed_in": "infrared", "gruneisen_parameter": 1.1, "slope_cm-1_per_GPa": 0.8, "kinetic_energy_and_motion": "Hf 54%, Zr 35%"}, {"frequency_cm-1": 144, "symmetry": "Bg", "allowed_in": "Raman", "gruneisen_parameter": 3.1, "slope_cm-1_per_GPa": 2.4, "kinetic_energy_and_motion": "Zr 94%"}, {"frequency_cm-1": 154, "symmetry": "Ag", "allowed_in": "Raman", "gruneisen_parameter": 1.1, "slope_cm-1_per_GPa": 0.9, "kinetic_energy_and_motion": "Zr 83%"}, {"frequency_cm-1": 158, "symmetry": "Bu", "allowed_in": "infrared", "gruneisen_parameter": 3.1, "slope_cm-1_per_GPa": 2.6, "kinetic_energy_and_motion": "Mg 51%, Hf 21%, N 20%"}, {"frequency_cm-1": 164, "symmetry": "Au", "allowed_in": "infrared", "gruneisen_parameter": 3.2, "slope_cm-1_per_GPa": 2.8, "kinetic_energy_and_motion": "Mg 48%, Zr 35%, N 16%"}, {"frequency_cm-1": 220, "symmetry": "Bu", "allowed_in": "infrared", "gruneisen_parameter": 1.72, "slope_cm-1_per_GPa": 2.0, "kinetic_energy_and_motion": "Zr 43%, Hf 34%, Mg 21%"}, {"frequency_cm-1": 223, "symmetry": "Au", "allowed_in": "infrared", "gruneisen_parameter": 2.46, "slope_cm-1_per_GPa": 2.9, "kinetic_energy_and_motion": "Mg 96%"}, {"frequency_cm-1": 229, "symmetry": "Bg", "allowed_in": "Raman", "gruneisen_parameter": 2.28, "slope_cm-1_per_GPa": 2.7, "kinetic_energy_and_motion": "Mg 93%"}, {"frequency_cm-1": 253, "symmetry": "Ag", "allowed_in": "Raman", "gruneisen_parameter": 1.85, "slope_cm-1_per_GPa": 2.5, "kinetic_energy_and_motion": "Zr 64%, Mg 34%"}, {"frequency_cm-1": 294, "symmetry": "Bu", "allowed_in": "infrared", "gruneisen_parameter": 3.54, "slope_cm-1_per_GPa": 5.5, "kinetic_energy_and_motion": "N 63%, Mg 35%"}, {"frequency_cm-1": 294, "symmetry": "Au", "allowed_in": "infrared", "gruneisen_parameter": 3.5, "slope_cm-1_per_GPa": 5.4, "kinetic_energy_and_motion": "N 64%, Mg 34%"}, {"frequency_cm-1": 297, "symmetry": "Bu", "allowed_in": "infrared", "gruneisen_parameter": 2.45, "slope_cm-1_per_GPa": 3.8, "kinetic_energy_and_motion": "Mg 88%"}, {"frequency_cm-1": 297, "symmetry": "Ag", "allowed_in": "Raman", "gruneisen_parameter": 2.47, "slope_cm-1_per_GPa": 3.9, "kinetic_energy_and_motion": "Mg 86%"}, {"frequency_cm-1": 331, "symmetry": "Bu", "allowed_in": "infrared", "gruneisen_parameter": 2.97, "slope_cm-1_per_GPa": 5.2, "kinetic_energy_and_motion": "N 51%, Mg 46%"}, {"frequency_cm-1": 339, "symmetry": "Bu", "allowed_in": "infrared", "gruneisen_parameter": 2.43, "slope_cm-1_per_GPa": 4.3, "kinetic_energy_and_motion": "Mg 67%, N 21%"}, {"frequency_cm-1": 355, "symmetry": "Ag", "allowed_in": "Raman", "gruneisen_parameter": 2.25, "slope_cm-1_per_GPa": 4.2, "kinetic_energy_and_motion": "Mg 50%, N 27%, Zr 23%"}, {"frequency_cm-1": 381, "symmetry": "Bg", "allowed_in": "Raman", "gruneisen_parameter": 1.91, "slope_cm-1_per_GPa": 3.8, "kinetic_energy_and_motion": "N 99%; stretches Zr–N"}, {"frequency_cm-1": 383, "symmetry": "Au", "allowed_in": "infrared", "gruneisen_parameter": 1.83, "slope_cm-1_per_GPa": 3.7, "kinetic_energy_and_motion": "N 100%; stretches Hf–N"}, {"frequency_cm-1": 417, "symmetry": "Bu", "allowed_in": "infrared", "gruneisen_parameter": 1.29, "slope_cm-1_per_GPa": 2.8, "kinetic_energy_and_motion": "N 83%; stretches Hf–N"}, {"frequency_cm-1": 424, "symmetry": "Ag", "allowed_in": "Raman", "gruneisen_parameter": 1.29, "slope_cm-1_per_GPa": 2.9, "kinetic_energy_and_motion": "N 74%, Zr 17%; stretches Zr–N"}, {"frequency_cm-1": 441, "symmetry": "Bu", "allowed_in": "infrared", "gruneisen_parameter": 0.82, "slope_cm-1_per_GPa": 1.9, "kinetic_energy_and_motion": "Mg 38%, N 31%, Zr 26%"}, {"frequency_cm-1": 452, "symmetry": "Bu", "allowed_in": "infrared", "gruneisen_parameter": 1.3, "slope_cm-1_per_GPa": 3.1, "kinetic_energy_and_motion": "N 97%"}, {"frequency_cm-1": 453, "symmetry": "Ag", "allowed_in": "Raman", "gruneisen_parameter": 1.31, "slope_cm-1_per_GPa": 3.1, "kinetic_energy_and_motion": "N 99%; stretches Zr–N"}, {"frequency_cm-1": 464, "symmetry": "Au", "allowed_in": "infrared", "gruneisen_parameter": 1.48, "slope_cm-1_per_GPa": 3.6, "kinetic_energy_and_motion": "N 99%; stretches Zr–N"}, {"frequency_cm-1": 466, "symmetry": "Bg", "allowed_in": "Raman", "gruneisen_parameter": 1.46, "slope_cm-1_per_GPa": 3.6, "kinetic_energy_and_motion": "N 99%; stretches Hf–N and Zr–N"}, {"frequency_cm-1": 475, "symmetry": "Ag", "allowed_in": "Raman", "gruneisen_parameter": 1.47, "slope_cm-1_per_GPa": 3.6, "kinetic_energy_and_motion": "N 100%; stretches Zr–N"}, {"frequency_cm-1": 475, "symmetry": "Bg", "allowed_in": "Raman", "gruneisen_parameter": 1.45, "slope_cm-1_per_GPa": 3.6, "kinetic_energy_and_motion": "N 100%"}, {"frequency_cm-1": 608, "symmetry": "Ag", "allowed_in": "Raman", "gruneisen_parameter": 0.98, "slope_cm-1_per_GPa": 3.1, "kinetic_energy_and_motion": "N 93%"}, {"frequency_cm-1": 609, "symmetry": "Bu", "allowed_in": "infrared", "gruneisen_parameter": 1.0, "slope_cm-1_per_GPa": 3.2, "kinetic_energy_and_motion": "N 95%; stretches Zr–N"}, {"frequency_cm-1": 647, "symmetry": "Bu", "allowed_in": "infrared", "gruneisen_parameter": 0.95, "slope_cm-1_per_GPa": 3.2, "kinetic_energy_and_motion": "N 97%; stretches Zr–N"}, {"frequency_cm-1": 648, "symmetry": "Ag", "allowed_in": "Raman", "gruneisen_parameter": 1.01, "slope_cm-1_per_GPa": 3.4, "kinetic_energy_and_motion": "N 100%; stretches Zr–N"}, {"frequency_cm-1": 655, "symmetry": "Ag", "allowed_in": "Raman", "gruneisen_parameter": 0.93, "slope_cm-1_per_GPa": 3.2, "kinetic_energy_and_motion": "N 96%; stretches Hf–N"}], "bulk_modulus_GPa": 191, "percent_change_of_axes_for_1_percent_of_volume": {"a": 0.36, "b": 0.29, "c": 0.37}}, "structure": {"cell": {"a": 13.804, "b": 3.203, "c": 6.319, "beta": 102.13}, "sites": [["Mg", "2a", 0, 0, 0], ["Mg", "4i", 0.3338, 0, 0.6666], ["Hf", "2c", 0, 0, 0.5], ["Zr", "4i", 0.3335, 0, 0.1674], ["N", "4i", 0.1631, 0, 0.5884], ["N", "4i", 0.1691, 0, 0.0769], ["N", "4i", 0.4979, 0, 0.2587]], "relaxed_in": "r²SCAN", "starting_structure": "a calculated one from the Alexandria database"}, "ground_state": {"method": "r²SCAN", "program": "dft", "energy_above_hull_meV_per_atom": 13, "magnetic_order": "none"}, "notes_on_the_results": {"notes": ["A separate calculation of its harmonic spectrum, by frozen waves, found no imaginary mode at its own wavevectors."]}, "run_times": {"this_property": ["r²SCAN relaxation in a fixed cell, 7 runs (12 atoms, 288 k-points): from 12 s (3 steps) to 17 s (4 steps) on 16 vCPUs (AMD EPYC), summing to 98 s.", "r²SCAN DFPT Γ-point phonons with their ground state, 3 runs (12 atoms, 120 k-points): 34 to 39 s each on 16 vCPUs (Intel Xeon), summing to 1.8 min.", "Together these used 55 vCPU-minutes."]}}